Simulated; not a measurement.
{"property": "binding energies and charge levels of a defect pair", "host": "diamond", "formula": "C", "space_group": "Fd-3m", "defect": "S on a site of C next to an interstitial C", "symbol": "S_C–C_i", "method": "The defects' values and the gaps are calculated by DFT, and not measured. The main ones are the hybrid HSE06's, with r²SCAN's beside them where those were obtained. The program is the DFT code, a plane-wave PAW code, at 420 eV, with one mean-value k-point in each supercell. In every functional the cell is held at r²SCAN's lattice, and the host's sites and the distances between them are r²SCAN's. At each charge r²SCAN relaxed many starts in the small cell (sites, bonds made or broken, spins and random moves), and the best of those in the main cell. HSE06 then relaxed the best few at the charges that might be stable, with further starts where a carrier might settle on one atom. In the main cell the lowest states' energies add r²SCAN's change from that k-point to a 2×2×2 mesh. Charged cells have Kumagai and Oba's correction (Phys. Rev. B 89, 195205), by our own code, with the static permittivity. Band edges are the perfect crystal's in the same functional, a hybrid's from a coarse mesh plus r²SCAN's change to a fine one, and they aren't shifted to the measured gap. As a check of the size, r²SCAN's lowest structures were relaxed again in the large cell. There is no spin–orbit coupling, dispersion term or vibrational energy. Each run's spin is collinear and fixed. Open shells with no net spin were tried only on dangling bonds in a covalent crystal, or where some moments had turned over by themselves. Holes on separate anions were mostly tried only with parallel spins, so their net spin is undecided.", "known_error": "Against 60 measured levels of pairs, most of them in Si and none a deep one in an oxide, this method's HSE06 missed by 0.09 eV on average and by at most 0.42, so close levels or spins may be in the wrong order, and 14 of the 60 came out metastable or at or beyond a band's edge. Against 18 measured binding energies HSE06 missed by 0.21 eV on average and by at most 0.74, nearly always binding too strongly. Other functionals' values weren't checked against measurements. Levels in wide-gap oxides and nitrides are probably less sure, since they move with the share of exact exchange. The large cell moved about 95% of r²SCAN's levels and bindings by 0.09 eV or less, though it tends to move a layered host's further. Searching 61 defects again, with three times the random moves, found a lower state in HSE06 for 5 of them, by 0.2 to 0.5 eV, and at 7 of 183 stable charges.", "definitions": "The two parts are nearest neighbours of their kinds of site, and an interstitial lies beside its partner or on an atom beside it. A binding energy is the separate parts' energy less the pair's, so it's positive where they attract. At a fixed charge the parts share it in the cheapest way that their counted states allow, which may leave a hole (h⁺) or an electron (e⁻) to the crystal. At a given Fermi level each has its own stable charge, and electrons come and go at that level. A neutral defect is the lowest of its neutral state and its charged ones with their carriers given to the crystal, at the band's edge or self-trapped. Each charge has the lowest sites, shape and spin that were found for it, so a level may join states on unlike sites. Levels are thermodynamic. Stable charges, structures and unlabelled values are HSE06's. A level at or just beyond an edge is of a localised state, and may lie inside the real gap, above all where HSE06's is too narrow. Another functional's values are for the same charges, from its own valence band, and may lie outside its own gap. They're left out where no such state was obtained in it, or its lowest isn't counted. A state isn't counted if a carrier has over 30% of its weight spread on the far half of the atoms, so shallow, hydrogen-like levels are missing, and such a donor or acceptor shows as charged across the gap. Nor is one in which the host breaks down at an extreme charge, by joining its anions with more holes than the parts bring or by further atoms leaving their sites, though most that have a milder charge's shape do count, as do most pairs with v_O at +2. Such states weren't searched in full. A state's energy is its cell's less the perfect cell's, with its electrons exchanged at the valence band's top and no reservoir for its atoms. Its nearest atoms are in Å from its middle. An atom's moment is the spin in its share of the cell, which can be a neighbour's dangling bond's. A small v is a vacancy.", "notes_with_values_in_HSE06_unless_they_name_another_method": ["Some of these results are doubtful; see the notes after them."], "band_gap_eV": {"HSE06": 5.3, "r2SCAN": 4.36}, "binding_energies": {"at_fixed_charge": [{"reaction": "S_C(+2) + C_i(0) → S_C–C_i(+2)", "binding_eV": {"HSE06": 1.03, "r2SCAN": 0.96, "r2SCAN_in_the_large_cell": 0.98}}, {"reaction": "S_C(+1) + C_i(0) → S_C–C_i(+1)", "binding_eV": {"HSE06": 2.98, "r2SCAN": 2.9, "r2SCAN_in_the_large_cell": 2.95}}, {"reaction": "S_C(0) + C_i(0) → S_C–C_i(0)", "binding_eV": {"HSE06": 5.85, "r2SCAN": 5.75, "r2SCAN_in_the_large_cell": 5.72}}, {"reaction": "S_C(0) + C_i(-1) → S_C–C_i(-1)", "binding_eV": {"HSE06": 5.61, "r2SCAN": 5.57, "r2SCAN_in_the_large_cell": 5.53}}], "by_fermi_level_in_HSE06": [{"fermi_level": "the valence band's top", "reaction": "S_C(+2) + C_i(+1) + e⁻ → S_C–C_i(+2)", "binding_eV": {"HSE06": -0.07}}, {"fermi_level": "mid-gap", "reaction": "S_C(+1) + C_i(0) + e⁻ → S_C–C_i(0)", "binding_eV": {"HSE06": 4.74}}, {"fermi_level": "the conduction band's bottom", "reaction": "S_C(-1) + C_i(-2) → S_C–C_i(-1) + 2 e⁻", "binding_eV": {"HSE06": 5.48}}], "between_neutral_defects_in_HSE06": {"binding_eV": {"HSE06": 5.85}, "with_their_carriers_in_the_crystal": []}}, "stable_charges_in_HSE06": [2, 1, 0, -1], "charge_transition_levels": [{"transition": "(+2/+1)", "above_valence_band_eV": {"HSE06": 0.51, "r2SCAN": -0.06, "r2SCAN_in_the_large_cell": -0.11}, "below_conduction_band_in_HSE06_eV": 4.79}, {"transition": "(+1/0)", "above_valence_band_eV": {"HSE06": 0.89, "r2SCAN": 0.43, "r2SCAN_in_the_large_cell": 0.44}, "below_conduction_band_in_HSE06_eV": 4.41}, {"transition": "(0/-1)", "above_valence_band_eV": {"HSE06": 4.47, "r2SCAN": 3.85, "r2SCAN_in_the_large_cell": 3.84}, "below_conduction_band_in_HSE06_eV": 0.84}], "parts_alone": {"S_C": {"stable_charges_in_HSE06": [2, 1, 0, -1], "charge_transition_levels": [{"transition": "(+2/+1)", "above_valence_band_eV": {"HSE06": 2.47, "r2SCAN": 1.88, "r2SCAN_in_the_large_cell": 1.86}, "below_conduction_band_in_HSE06_eV": 2.84}, {"transition": "(+1/0)", "above_valence_band_eV": {"HSE06": 3.76, "r2SCAN": 3.28, "r2SCAN_in_the_large_cell": 3.21}, "below_conduction_band_in_HSE06_eV": 1.54}, {"transition": "(0/-1)", "above_valence_band_eV": {"HSE06": 5.21, "r2SCAN": 4.43, "r2SCAN_in_the_large_cell": 4.38}, "below_conduction_band_in_HSE06_eV": 0.09}]}, "C_i": {"stable_charges_in_HSE06": [1, 0, -1, -2], "charge_transition_levels": [{"transition": "(+1/0)", "above_valence_band_eV": {"HSE06": 1.1, "r2SCAN": 0.59, "r2SCAN_in_the_large_cell": 0.58}, "below_conduction_band_in_HSE06_eV": 4.21}, {"transition": "(0/-1)", "above_valence_band_eV": {"HSE06": 4.23, "r2SCAN": 3.67, "r2SCAN_in_the_large_cell": 3.65}, "below_conduction_band_in_HSE06_eV": 1.08}, {"transition": "(-1/-2)", "above_valence_band_eV": {"HSE06": 5.27, "r2SCAN": 4.73, "r2SCAN_in_the_large_cell": 4.67}, "below_conduction_band_in_HSE06_eV": 0.03}]}}, "states": [{"method": "HSE06, with r²SCAN's change to the finer mesh in its energy", "charge": 2, "stable_for_fermi_levels_eV": [0.0, 0.51], "net_spin_μB": 0, "structure": "One S lies on a 4-fold site of C, with 5 C at 1.67 to 1.76 Å. One C lies 0.78 Å from a 4-fold site of C, with 3 C at 1.31 to 1.50 Å and 1 S at 1.73 Å. Those two atoms are 1.73 Å apart. Of the host's other atoms, these have drawn apart: C–C from 1.54 to 2.09 Å and C–C from 1.54 to 2.19 Å.", "energy_eV": {"HSE06": -887.342}, "of_which_Kumagai_Oba_correction_eV": 1.558, "nearest_atoms": ["C -0.02 0.50 0.71", "S 0.02 -0.50 -0.71", "C -0.01 1.78 0.93", "C 1.29 0.20 0.14", "C -0.87 0.14 1.90", "C -0.92 0.45 -1.77", "C -0.95 -1.59 0.17", "C 0.98 -1.52 -1.77", "C -1.82 -0.65 1.02"], "next_state_found": {"method": "HSE06", "higher_by_eV": {"HSE06": 0.27}, "net_spin_μB": 0, "structure": "One S lies on a 4-fold site of C, with 4 C at 1.68 to 2.18 Å. One C lies 0.76 Å from a 4-fold site of C, with 4 C at 1.30 to 1.47 Å. Those two atoms are 3.38 Å apart. Of the host's other atoms, these have drawn apart: C–C from 1.54 to 2.13 Å and C–C from 1.54 to 2.18 Å."}}, {"method": "HSE06, with r²SCAN's change to the finer mesh in its energy", "charge": 1, "stable_for_fermi_levels_eV": [0.51, 0.89], "net_spin_μB": 1, "structure": "One S lies on a 4-fold site of C, with 5 C at 1.65 to 1.78 Å. One C lies 0.77 Å from a 4-fold site of C, with 3 C at 1.32 to 1.47 Å and 1 S at 1.73 Å. Those two atoms are 1.73 Å apart. Of the host's other atoms, these have drawn apart: C–C from 1.54 to 2.16 Å and C–C from 1.54 to 2.18 Å. Its largest moments, in μB, are 0.64 on C.", "energy_eV": {"HSE06": -886.827}, "of_which_Kumagai_Oba_correction_eV": 0.479, "nearest_atoms": ["C -0.03 0.49 0.71", "S 0.03 -0.49 -0.71", "C 0.02 1.80 0.87", "C -0.85 0.09 1.86", "C 1.28 0.18 0.12", "C -0.94 -1.61 0.14", "C -0.91 0.44 -1.81", "C 0.98 -1.53 -1.80", "C -1.81 -0.68 0.99"], "next_state_found": {"method": "HSE06, with r²SCAN's change to the finer mesh in its energy", "higher_by_eV": {"HSE06": 0.04}, "net_spin_μB": 1, "structure": "One S lies 0.31 Å from a 4-fold site of C, with 5 C at 1.76 to 1.91 Å. One C lies 0.86 Å from a 4-fold site of C, with 3 C at 1.30 to 1.38 Å. One C lies 0.86 Å from a 4-fold site of C, with 3 C at 1.30 to 1.38 Å. A 4-fold site of C is empty, 1.26 Å from the S, 1.39 Å from the C and 1.39 Å from the C. Of the host's other atoms, these have drawn apart: C–C from 1.54 to 2.40 Å and C–C from 1.54 to 2.40 Å. Its largest moments, in μB, are 0.32 on C and 0.10 on S."}}, {"method": "HSE06, with r²SCAN's change to the finer mesh in its energy", "charge": 0, "stable_for_fermi_levels_eV": [0.89, 4.47], "net_spin_μB": 0, "structure": "One S lies 0.39 Å from a 4-fold site of C, with 6 C at 1.82 to 2.26 Å. One C lies 0.87 Å from a 4-fold site of C, with 3 C at 1.28 to 1.38 Å. One C lies 0.87 Å from a 4-fold site of C, with 3 C at 1.28 to 1.38 Å. A 4-fold site of C is empty, 1.15 Å from the S, 1.44 Å from the C and 1.44 Å from the C. Of the host's other atoms, these have drawn apart: C–C from 1.54 to 2.40 Å and C–C from 1.54 to 2.40 Å.", "energy_eV": {"HSE06": -885.934}, "of_which_Kumagai_Oba_correction_eV": 0, "nearest_atoms": ["S 0.70 0.70 -1.06", "C -0.82 0.09 0.75", "C 0.09 -0.82 0.75", "C 1.28 -0.58 0.18", "C -0.58 1.28 0.18", "C -1.91 -0.20 1.53", "C -0.20 -1.91 1.53", "C -0.88 -0.88 -1.41", "C -0.04 1.86 -2.26", "C 1.89 1.89 -0.36", "C 1.86 -0.04 -2.26", "C -1.03 -1.03 2.45", "C 1.94 0.11 1.33", "C 0.11 1.94 1.33"], "next_state_found": {"method": "HSE06", "higher_by_eV": {"HSE06": 2.48}, "net_spin_μB": 0, "structure": "One S lies on a 4-fold site of C, with 5 C at 1.63 to 1.79 Å. One C lies 0.77 Å from a 4-fold site of C, with 3 C at 1.33 to 1.47 Å and 1 S at 1.72 Å. Those two atoms are 1.72 Å apart. Of the host's other atoms, these have drawn apart: C–C from 1.54 to 2.19 Å and C–C from 1.54 to 2.18 Å."}}, {"method": "HSE06, with r²SCAN's change to the finer mesh in its energy", "charge": -1, "stable_for_fermi_levels_eV": [4.47, 5.3], "net_spin_μB": 1, "structure": "One S lies 0.38 Å from a 4-fold site of C, with 6 C at 1.82 to 2.36 Å. One C lies 0.87 Å from a 4-fold site of C, with 3 C at 1.28 to 1.38 Å. One C lies 0.86 Å from a 4-fold site of C, with 3 C at 1.28 to 1.38 Å. A 4-fold site of C is empty, 1.17 Å from the S, 1.43 Å from the C and 1.44 Å from the C. Of the host's other atoms, these have drawn apart: C–C from 1.54 to 2.40 Å and C–C from 1.54 to 2.40 Å. Its largest moments, in μB, are 0.27 on C and 0.15 on S.", "energy_eV": {"HSE06": -881.466}, "of_which_Kumagai_Oba_correction_eV": 0.146, "nearest_atoms": ["S 0.70 0.70 -1.07", "C -0.81 0.09 0.74", "C 0.09 -0.81 0.75", "C 1.29 -0.59 0.20", "C -0.59 1.29 0.20", "C -1.91 -0.20 1.53", "C -0.20 -1.91 1.53", "C -0.95 -0.95 -1.41", "C 1.88 1.88 -0.35", "C 1.89 -0.04 -2.27", "C -0.04 1.89 -2.27", "C -1.03 -1.03 2.45", "C 1.94 0.10 1.34", "C 0.10 1.94 1.34"]}, {"method": "HSE06, with r²SCAN's change to the finer mesh in its energy", "charge": -2, "stable_for_fermi_levels_eV": null, "net_spin_μB": 0, "structure": "One S lies 0.37 Å from a 4-fold site of C, with 5 C at 1.81 to 1.93 Å. One C lies 0.87 Å from a 4-fold site of C, with 3 C at 1.28 to 1.38 Å. One C lies 0.86 Å from a 4-fold site of C, with 3 C at 1.28 to 1.38 Å. A 4-fold site of C is empty, 1.17 Å from the S, 1.42 Å from the C and 1.43 Å from the C. Of the host's other atoms, these have drawn apart: C–C from 1.54 to 2.40 Å and C–C from 1.54 to 2.39 Å.", "energy_eV": {"HSE06": -875.881}, "of_which_Kumagai_Oba_correction_eV": 0.857}], "search": {"charges_tried": [-4, -3, -2, -1, 0, 1, 2, 3, 4], "r2SCAN_relaxations_in_the_small_cell": 506, "r2SCAN_relaxations_in_the_main_cell": 26, "HSE06_relaxations": 11}, "host_crystal": {"lattice": "relaxed in r²SCAN", "primitive_cell_Å": ["0.0000 1.7800 -1.7800", "-1.7800 -1.7800 0.0000", "0.0000 1.7800 1.7800"], "atoms_Å": ["C -1.3350 0.4450 -1.3350", "C -0.4450 1.3350 1.3350"], "static_permittivity_in_r2SCAN_xx_yy_zz": [5.8, 5.8, 5.8], "supercells": {"small": {"atoms": 96, "nearest_image_Å": 8.7}, "main": {"atoms": 216, "nearest_image_Å": 10.7, "matrix": [[-3, 0, 3], [-3, 0, -3], [-3, -6, -3]], "k_point": [0.23, -0.23, -0.25]}, "large": {"atoms": 512, "nearest_image_Å": 14.2}}}, "notes_on_the_results": {"notes_with_values_in_HSE06_unless_they_name_another_method": ["S_C–C_i(0) has more of the host's atoms off their sites than at +2, so its further carriers may be held by the rearranged host as much as by the defect.", "S_C–C_i(-1) has more of the host's atoms off their sites than at +2, so its further carriers may be held by the rearranged host as much as by the defect.", "C_i(0) has another spin within 0.1 eV, so its spin is undecided."]}, "run_times": ["search of many r²SCAN relaxations, four at a time, in the small cell, 14 runs (96 to 97 atoms): 404 to 778 s each on 16 vCPUs (AMD EPYC).", "r²SCAN relaxation, in the main cell, 27 runs: 29 to 155 s each on 8 vCPUs (AMD EPYC).", "HSE06 band edges, in the primitive cell (2 atoms): 8 s on 32 vCPUs (AMD EPYC).", "r²SCAN band edges, in the primitive cell, 2 runs (2 atoms): 6 to 27 s each on 32 vCPUs (AMD EPYC).", "HSE06 relaxation, in the main cell, 12 runs: 4 to 9 s each on one H100.", "r²SCAN single point, in the main cell on 2×2×2 k-points, 17 runs: 36 to 110 s each on 16 vCPUs (AMD EPYC).", "r²SCAN single point, in the main cell, 7 runs: 25 to 58 s each on 8 vCPUs (AMD EPYC).", "r²SCAN relaxation, in the large cell: 44 s on 32 vCPUs (AMD EPYC).", "r²SCAN relaxation, in the large cell, 4 runs: 6 to 9 s each on one H100."]}